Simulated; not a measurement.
{"formula": "AgVO3", "space_group": "Cm", "property": "point defect", "of": {"defect": "V vacancy", "site": ["V", "2a", 0.8719, 0, 0.3021]}, "method": {"name": "HSE06 supercell at one k-point, with the atoms held where r²SCAN left them after a search in PBEsol, and corrected for its size", "program": "VASP 6.6.1, with our DFT code for the band gap and the permittivities, and pydefect 0.10.1 for the correction", "known_error": "This sort of defect wasn't checked systematically, but donors' levels deeper than 0.1 eV were 0.3 eV from measured ones on average, and anion vacancies' 0.5 eV."}, "notes": ["Each charge's spin was chosen at a k-point that splits degenerate levels, and in PBEsol unless another came close there, so a higher one may be the true one. Only the nearest neighbours are listed, so longer bonds may be left out.", "In such a compound of V, HSE06's gap may be too wide as well as too narrow, and the levels' depths err with it.", "The remaining notes are on the crystal's structure and ground state.", "r²SCAN puts Cu's and Ag's filled d levels too high, so such a compound's gap is typically 0.8 to 1.5 eV too narrow, and can close."], "caution": "Some of these results are doubtful; see the notes after them.", "structure": {"cell": {"a": 18.106, "b": 3.553, "c": 8.012, "beta": 104.64}, "sites": [["Ag", "2a", 0, 0, 0], ["Ag", "2a", 0.0988, 0, 0.7311], ["Ag", "2a", 0.2973, 0, 0.9079], ["Ag", "2a", 0.5508, 0, 0.3697], ["V", "2a", 0.2294, 0, 0.4303], ["V", "2a", 0.4205, 0, 0.6383], ["V", "2a", 0.6772, 0, 0.0944], ["V", "2a", 0.8719, 0, 0.3021], ["O", "2a", 0.1428, 0, 0.4645], ["O", "2a", 0.2005, 0, 0.1529], ["O", "2a", 0.2894, 0, 0.6247], ["O", "2a", 0.3601, 0, 0.3651], ["O", "2a", 0.4279, 0, 0.8517], ["O", "2a", 0.5129, 0, 0.6302], ["O", "2a", 0.5852, 0, 0.104], ["O", "2a", 0.6712, 0, 0.8814], ["O", "2a", 0.7389, 0, 0.3607], ["O", "2a", 0.8126, 0, 0.1024], ["O", "2a", 0.8989, 0, 0.575], ["O", "2a", 0.9587, 0, 0.27]], "relaxed_in": "r²SCAN", "starting_structure": "a calculated one from the Materials Project"}, "values": {"host_band_gap_eV": 2.85, "stable_charges": [0, -1, -2, -4], "further_charges_may_be_stable": true, "transition_levels": [{"charges": "0/-1", "above_valence_band_eV": null, "below_conduction_band_eV": null}, {"charges": "-1/-2", "above_valence_band_eV": 2.23, "below_conduction_band_eV": 0.62}, {"charges": "-2/-4", "above_valence_band_eV": 2.6, "below_conduction_band_eV": 0.25}]}, "ground_state": {"method": "r²SCAN", "program": "our DFT code", "energy_above_hull_meV_per_atom": 0, "magnetic_order": "none"}, "notes_on_the_results": {"notes": ["Charges from +1 to −5 were calculated, in a supercell of 80 atoms whose images lie 10.5 Å apart. There, at one mean-value k-point, away from Γ, VASP relaxed 43 defect structures with PBEsol, and then, with r²SCAN, the best at each charge that the defect held. A relaxation stops, often at its first step in the second functional, once it is predicted to gain under 4 meV more in the first or 8 meV in the second, and that gain is counted. One that runs out of steps may have up to 50 meV left. The size correction (after Kumagai and Oba) uses a static permittivity of 11 to 22 by axis. Of three sites it is on the one that is lowest at a charge of −5, by 0.36 and 0.57 eV in PBEsol. Its other charges were started only there, and on another site its levels may differ. Of the four sites that V has, only three were calculated.", "VASP then ran HSE06 on eight of the defect's structures and on the perfect cell, with the atoms held. Those are the states that were stable in r²SCAN or might become so, and the hybrid hasn't tested any other charge. The valence-band top is the perfect cell's highest level, moved by r²SCAN's step from its k-point to the true top, and the gap of 2.9 eV is HSE06's by our DFT code.", "As the Fermi level rises through the gap, the defect's charge goes from 0 to −1, then −2, then −4. (0/−1) isn't settled: at a charge of 0, a further hole may well be held like the one before it, but this method can't show by how much. (−1/−2) lies 2.23 eV above the valence-band top and 0.62 eV below the conduction-band bottom. (−2/−4) lies 2.60 eV above the valence-band top and 0.25 eV below the conduction-band bottom. It takes more than one electron at once (negative U), and there the charge −3 lies 0.81 eV higher. It isn't known whether the defect can turn positive.", "Counting from the valence-band top, the study from r²SCAN's energies, in the same gap, has (+1/0) not settled; (0/−1) not settled; (−1/−2) at 2.12 eV; (−2/−4) at 2.36 eV; (−4/−5) at 2.66 eV. Not all of that study's levels are settled.", "At a charge of −4, with one unpaired electron and 82% of the atoms' spin on one O and one Ag, one Ag atom nearby moves 1.1 Å towards the site, and then has 2 O at 2.02 to 2.09 Å, while one other Ag atom moves 0.8 Å towards the site. At a charge of −2, with one unpaired electron and 90% of the atoms' spin on two O, one O atom nearby moves 1.6 Å, and then has 1 O at 1.35 Å. At a charge of −1, with two unpaired electrons and 94% of the atoms' spin on two O, one O atom nearby moves 1.1 Å, and then has 1 O at 1.24 Å, while one other O atom moves 0.7 Å.", "At a charge of +1, HSE06 leaves a force of 1.7 eV/Å, net of any in the perfect cell, on an atom of a localised state that misses being stable by 0.24 eV, so that state might gain up to some tenths of an eV by relaxing.", "At a charge of −3 or above, the vacancy's holes can bond the anions around it in many ways. So further starting structures brought those anions together, or moved one towards the empty site. The most promising new structures, if any, were also relaxed in r²SCAN, and count where it finds them clearly lower. A still lower one isn't ruled out. That near the conduction-band bottom, and at so high a charge, (−2/−4) may not lie in the gap at all, given the error of the correction for the cell's size.", "These further numbers aren't settled. By HSE06's own states, at +1, 0, −1, −2, −3, −4 and −5, (0/−1) lies 0.48 eV inside the valence band."]}, "run_times": {"this_property": ["Our DFT code, r²SCAN single point (20 atoms, 60 k-points): 25 s on 4 vCPUs (AMD EPYC).", "Our DFT code, HSE06 single point with band energies (20 atoms, 60 k-points, bands at 4 k-points): 3.6 min on 16 vCPUs (AMD EPYC).", "Our DFT code, r²SCAN single point with band energies (20 atoms, 96 k-points, bands at 4 k-points): 27 s on 4 vCPUs (AMD EPYC).", "Our DFT code, r²SCAN DFPT Γ-point phonons, permittivity and Born charges with their ground state (20 atoms, 80 k-points, further k-points of its own for the field's response): 7 s on one H100 GPU.", "pydefect, finite-size charge corrections, 66 runs: 2 to 6 s each on 4 vCPUs, summing to 2.7 min.", "Its runs, timed or not, include those on the perfect crystal, and the semilocal search for the defect's structures."]}}